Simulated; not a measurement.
{"formula": "ErHCl", "space_group": "R-3m", "property": "shifts of the vibrations at Γ with pressure", "method": {"name": "harmonic modes at Γ, from force constants by displacements in r²SCAN+rVV10, in cells with 2% less and more volume, with the shape and atoms relaxed", "program": "Our DFT code, with our own scripts for the modes and their slopes", "known_error": "In our only test on a metal, Sb, the slope was nearly twice the measured one, while in 14 insulators without moments, half of 62 measured slopes, all under 10 cm⁻¹ per GPa, were met within 0.4."}, "notes": ["A Grüneisen parameter is −d ln ν/d ln V, and a slope is that times the frequency over the bulk modulus, both at zero pressure and 0 K.", "In our tests, two codes' Grüneisen parameters differed by up to 0.15 for lines above 170 cm⁻¹, and mostly by up to 0.4 for those from 90 to 150, and none under 90 was compared. For a line near 90 cm⁻¹ that pressure softens fast, they were −5.9 and −4.4.", "In our tests on 20 non-magnetic metals in r²SCAN, 1.5 times the k-points along each axis changed the highest line's Grüneisen parameter by 3% or less in 18, and by 10 and 14% in the other two.", "The k-points can move a metal's low modes far: in our tests a denser mesh raised one by half in one metal, and made a large imaginary one real in another.", "Our tests of these vibrations against measurement had no crystal with a partly filled 4f shell in the core.", "The remaining notes are on the crystal's structure and ground state.", "Er is calculated as trivalent, with its 4f electrons held in the core, so their moment and levels are left out. Its PAW file is pslibrary's, regenerated with an added f projector that was set by agreement with VASP."], "caution": "Some of these results are doubtful; see the notes after them.", "structure": {"cell": {"a": 3.676, "c": 26.955}, "sites": [["Er", "6c", 0, 0, 0.1172], ["H", "6c", 0, 0, 0.1971], ["Cl", "6c", 0, 0, 0.3885]], "relaxed_in": "r²SCAN+rVV10", "starting_structure": "a measured one from the Crystallography Open Database"}, "values": {"highest_mode_slope_cm-1_per_GPa": 8.6, "highest_mode_gruneisen_parameter": 0.24, "least_gruneisen_parameter_of_modes_from_50_cm-1": 0.23, "modes": [{"frequency_cm-1": 67, "symmetry": "Eg", "allowed_in": "Raman", "gruneisen_parameter": 0.9, "slope_cm-1_per_GPa": 1.9, "kinetic_energy_and_motion": "Er 79%, Cl 21%"}, {"frequency_cm-1": 126, "symmetry": "A1g", "allowed_in": "Raman", "gruneisen_parameter": 0.8, "slope_cm-1_per_GPa": 3.0, "kinetic_energy_and_motion": "Er 79%, Cl 21%"}, {"frequency_cm-1": 183, "symmetry": "Eu", "allowed_in": "infrared", "gruneisen_parameter": 0.64, "slope_cm-1_per_GPa": 3.6, "kinetic_energy_and_motion": "Cl 83%, Er 17%"}, {"frequency_cm-1": 188, "symmetry": "Eg", "allowed_in": "Raman", "gruneisen_parameter": 0.96, "slope_cm-1_per_GPa": 5.6, "kinetic_energy_and_motion": "Cl 79%, Er 21%"}, {"frequency_cm-1": 245, "symmetry": "A2u", "allowed_in": "infrared", "gruneisen_parameter": 0.39, "slope_cm-1_per_GPa": 2.9, "kinetic_energy_and_motion": "Cl 83%, Er 17%"}, {"frequency_cm-1": 268, "symmetry": "A1g", "allowed_in": "Raman", "gruneisen_parameter": 0.94, "slope_cm-1_per_GPa": 7.8, "kinetic_energy_and_motion": "Cl 79%, Er 21%"}, {"frequency_cm-1": 1103, "symmetry": "Eu", "allowed_in": "infrared", "gruneisen_parameter": 0.6, "slope_cm-1_per_GPa": 20.4, "kinetic_energy_and_motion": "H 99%; stretches Er–H"}, {"frequency_cm-1": 1138, "symmetry": "Eg", "allowed_in": "Raman", "gruneisen_parameter": 0.53, "slope_cm-1_per_GPa": 18.5, "kinetic_energy_and_motion": "H 100%; stretches Er–H"}, {"frequency_cm-1": 1141, "symmetry": "A1g", "allowed_in": "Raman", "gruneisen_parameter": 0.23, "slope_cm-1_per_GPa": 8.0, "kinetic_energy_and_motion": "H 100%; stretches Er–H"}, {"frequency_cm-1": 1160, "symmetry": "A2u", "allowed_in": "infrared", "gruneisen_parameter": 0.24, "slope_cm-1_per_GPa": 8.6, "kinetic_energy_and_motion": "H 99%; stretches Er–H"}], "bulk_modulus_GPa": 33, "percent_change_of_axes_for_1_percent_of_volume": {"a": 0.15, "c": 0.7}}, "ground_state": {"method": "r²SCAN+rVV10", "program": "our DFT code", "energy_above_hull_meV_per_atom": 0, "magnetic_order_without_4f_moments": "none"}, "notes_on_the_results": {"notes": ["If it's really a metal, free electrons largely hide the infrared lines.", "A separate calculation of its harmonic spectrum, by frozen waves, found no imaginary mode at its own wavevectors."]}, "run_times": {"this_property": ["Our DFT code, r²SCAN+rVV10 relaxation in a fixed cell, 7 runs (6 atoms, 1,024 k-points): from 8 s (3 steps) to 16 s (4 steps) on 16 vCPUs (Intel Xeon), summing to 88 s.", "Our DFT code, r²SCAN+rVV10 finite-difference Γ-point phonons with their ground state, 3 runs (6 atoms, 1,024 k-points): 59 s to 1.7 min each on 16 vCPUs, summing to 3.9 min.", "Together these used 86 vCPU-minutes."]}}